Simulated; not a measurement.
{"formula": "MoRh6Pt", "space_group": "P4/mmm", "property": "relaxed structure and formation energy", "method": {"name": "r²SCAN", "program": "dft", "known_error": "On alloys and other crystals with few anions or none in our tests, it missed measured formation enthalpies by 0.05 eV per atom and volumes by 1.5% on average. Its competing phases and elements may have used any of our builds. Put on one zero, their energies agreed within 0.13 meV per atom in nine of ten, but about one magnetic run in fifty ended in another state."}, "notes": ["A learned potential took the relaxation's first steps, and DFT finished it. No distortion of lower symmetry was looked for, except any that an order of spins or orbitals brings, so the crystal may be unstable against one.", "The values with spin–orbit coupling rest on a further run, with no atom moved. All the others leave it out.", "The hull is built from a list of measured and predicted phases of these elements, in the same method. Most of those were relaxed by a learned potential and then loosely by DFT, which in a few left the potential's cell as it was.", "In our tests the cohesive energies of 22 transition metals missed by 0.4 eV per atom on average, and a compound carries its elements' errors in proportion.", "The states at the Fermi level are averaged over about 0.1 eV.", "A label such as Rh1 counts that element's sites, in the structure's order.", "The formation energy is relative to bcc Mo, fcc Rh and fcc Pt.", "Our list of phases has no other structure of this formula, so none was compared."], "structure": {"cell": {"a": 3.836, "c": 7.66}, "sites": [["Mo", "1a", 0, 0, 0], ["Rh", "1c", 0.5, 0.5, 0], ["Rh", "1d", 0.5, 0.5, 0.5], ["Rh", "4i", 0, 0.5, 0.2424], ["Pt", "1b", 0, 0, 0.5]], "relaxed_in": "r²SCAN", "before_relaxation": {"source": "a calculated one from the Alexandria database", "space_group": "P4/mmm", "cell": {"a": 3.87, "c": 7.744}, "sites": [["Mo", "1a", 0, 0, 0], ["Rh", "1c", 0.5, 0.5, 0], ["Rh", "1d", 0.5, 0.5, 0.5], ["Rh", "4i", 0, 0.5, 0.2429], ["Pt", "1b", 0, 0, 0.5]]}}, "values": {"formation_energy_eV_per_atom": -0.148, "energy_above_hull_meV_per_atom": 36, "cohesive_energy_eV_per_atom": 5.64, "band_gap_eV": 0.0, "states_at_fermi_level_per_eV_per_atom": 1.03, "unenhanced_sommerfeld_coefficient_mJ_per_K2_per_mol_of_atoms": 2.42, "density_g_per_cm3": 13.38, "volume_Å3_per_atom": 14.09, "magnetic_order": "none", "formation_energy_with_spin_orbit_eV_per_atom": -0.15, "band_gap_with_spin_orbit_eV": 0.0, "states_at_fermi_level_with_spin_orbit_per_eV_per_atom": 0.99, "dimensions_of_bonding": 3, "is_polar": false, "nearest_neighbours_Å": {"Mo–Rh": 2.67, "Rh–Rh": 2.67, "Rh–Pt": 2.71}, "neighbours": {"Mo": "12 Rh (8 at 2.67 and 4 at 2.71 Å) [cuboctahedron]", "Rh1": "8 Rh at 2.67 Å and 4 Mo at 2.71 Å [cuboctahedron]", "Rh2": "4 Pt at 2.71 Å and 8 Rh at 2.75 Å [cuboctahedron]", "Rh3": "2 Mo at 2.67 Å, 8 Rh (2 at 2.67, 4 at 2.71 and 2 at 2.75 Å) and 2 Pt at 2.75 Å [cuboctahedron]", "Pt": "12 Rh (4 at 2.71 and 8 at 2.75 Å) [cuboctahedron]"}, "shortest_distances_of_other_pairs_Å": {"Mo–Pt": 3.83, "Mo–Mo": 3.84, "Pt–Pt": 3.84}, "lowest_mixture_of_other_formulas": [{"formula": "MoRh6Pt2", "space_group": "Fmm2", "share_of_atoms": 0.562, "formation_energy_eV_per_atom": -0.197, "structure_is_from": "our own calculations"}, {"formula": "MoRh8", "space_group": "I4/mmm", "share_of_atoms": 0.338, "formation_energy_eV_per_atom": -0.137, "structure_is_from": "OQMD"}, {"formula": "MoRh3", "space_group": "P6_3/mmc", "share_of_atoms": 0.1, "formation_energy_eV_per_atom": -0.262, "structure_is_from": "the Materials Project"}], "energy_above_that_mixture_meV_per_atom": 36}, "notes_on_the_results": {"notes": ["No lower state came from starting with parallel or opposed spins."]}, "run_times": {"relaxation_and_ground_state": ["The learned potential PET-MAD, first guess at the structure, which DFT may not use (8 atoms): 18 s on 4 vCPUs (AMD EPYC).", "r²SCAN single point, 21 runs: from 8 s (8 atoms, 294 k-points, light settings) to 40 s (16 atoms, 196 k-points, spin-polarised, light settings) on 4 vCPUs (AMD EPYC), summing to 5.3 min.", "r²SCAN relaxation (8 atoms, 384 k-points, 5 steps): 18 s on 4 vCPUs (AMD EPYC).", "r²SCAN single point with band energies (8 atoms, 384 k-points, bands at 175 k-points): 19 s on 4 vCPUs (AMD EPYC).", "r²SCAN single point with density of states (8 atoms, 216 k-points, 1,728-point k-mesh for the density of states): 23 s on 4 vCPUs (AMD EPYC).", "r²SCAN+SOC single point with density of states (8 atoms, 216 k-points, 1,728-point k-mesh for the density of states): 19 s on 16 vCPUs (AMD EPYC).", "Together these used 32 vCPU-minutes."]}}